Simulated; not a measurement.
{"formula": "Cs4La3NpS8", "space_group": "R-3m", "property": "magnetic ground state among collinear orders", "method": {"name": "r²SCAN+rVV10", "program": "dft", "known_error": "On compounds of Ce, Yb and the actinides in our tests, it told rightly whether a magnet has a net moment or is an antiferromagnet in 29 of 41, and gave moments to 30 of 43 that have no magnetic order."}, "notes": ["The moments are spins alone, and a site's is that within a sphere whose radius is about 0.4 of its atom's shortest bond.", "The values with spin–orbit coupling rest on a further run, with no atom moved and the spins started along c. All the others leave it out. A small change in an actinide's spin doesn't show that the coupling matters little.", "A partly filled 5f shell has several states in r²SCAN, and a calculation can end in one that is up to 0.1 eV per atom above the lowest, with another gap and another ranking of the magnetic orders.", "The moments on neptunium are the spins alone, without the orbital moment, which opposes the spin and is usually as large or larger. The real moments on neptunium, and their order, may be quite different, or they may vanish.", "r²SCAN puts the filled 5f levels of neptunium too high and the empty ones too low, so the real gap may be much wider than r²SCAN's.", "With spin–orbit coupling a gap in r²SCAN+rVV10 is usually too narrow, so it needn't be nearer the real one than the gap without."], "caution": "Some of these results are doubtful; see the notes after them.", "values": {"magnetic_order": "ferromagnetic", "kind_of_order_is_decided_in_this_method": false, "net_moment_μB_per_formula_unit": 4.0, "magnetisation_T": 0.092, "site_moments_μB": {"Np": 3.66}, "with_spin_orbit": {"sizes_of_spin_moments_μB": {"Np": 3.51}, "net_spin_moment_μB_per_formula_unit": 3.88}, "without_it_on_the_same_k_points": {"sizes_of_spin_moments_μB": {"Np": 3.66}, "net_spin_moment_μB_per_formula_unit": 4.0}, "list_of_orders": null}, "structure": {"cell": {"a": 8.56, "c": 24.082}, "sites": [["Cs", "3a", 0, 0, 0], ["Cs", "9e", 0.5, 0, 0], ["La", "9d", 0.5, 0, 0.5], ["Np", "3b", 0, 0, 0.5], ["S", "6c", 0, 0, 0.2301], ["S", "18h", 0.1638, 0.8362, 0.5625]], "relaxed_in": "r²SCAN+rVV10", "starting_structure": "a calculated one from the Alexandria database"}, "ground_state": {"method": "r²SCAN+rVV10", "program": "dft", "energy_above_hull_meV_per_atom": 2}, "notes_on_the_results": {"notes": ["The magnetic order is undecided, since the lowest states are too close to rank with confidence. One of them has opposed spins and no net moment, and the values are for another.", "No state is clearly lower than this one, of those found from five collinear starts. With the full k-points, and relaxed only where that promised a gain, the best other state lies 0.2 meV per Np lower. That is so slight that parallel spins are shown by convention. The gap depends on the order: in r²SCAN+rVV10 and on the same k-points, another state, with opposed spins and no net moment, has a gap that is 0.08 eV wider.", "The runs that ranked the magnetic orders may have filled the f orbitals differently, so the energies of the first, rougher runs aren't listed.", "A run with spin–orbit coupling can settle in several states, so it was started both afresh and from the saved density of a run without the coupling. The start from the density gives the values with the coupling, since it ended 63 meV per Np atom below the fresh start, which had a gap of 0.71 eV. These starts can't rule out a still lower state. Each run that read the density was on the DFT code, and its time includes a repeat of the run that saved it."]}}